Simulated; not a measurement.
{"series": "Permittivity and gap: rutile TiO₂ with 3 M for Ti in 8 formula units, with its cations in a quasi-random order, stress-free", "what_changes": "M", "about": "These values are gathered from the members' own records, and the series may have further members that aren't given here. A pair of members is compared in the methods that have both. The methods disagree on it if two put it in opposite orders, each by more than any stated margin, and it's otherwise too close to tell if one is within that margin. Signs are counted likewise. A percentage is null where the mean size is within the margin. Agreement between methods doesn't show that they're right.", "quantities": [{"quantity": "1000 over the mean static permittivity", "methods_and_checks": ["DFT in VASP at 0 K, in small ordered cells, from structures that the learned potential PET-MAD proposed. Each functional has its own relaxations. A ferroelectric cell's permittivity is that of one frozen domain. So a dopant or strain that makes it more polar can lower it here, and yet raise it at room temperature, by bringing the Curie point nearer. No such permittivity has a check against measurements. Of the checks against measurements that bear on such cells, r²SCAN+rVV10 passed 1 and missed 3, as the members' records say. It missed the check of changes with doping and alloying. A doped cell is one arrangement in one shape of cell, either of which can decide the sign of a change. Undoped rutile TiO₂ is much too soft here. Its permittivity in r²SCAN+rVV10 is about 270 along a and 440 along c, against a measured 90 and 167 at room temperature, and 115 and 251 at 4 K (Samara and Peercy). So it probably turns polar too readily with strain or dopants. In PBEsol even the stress-free crystal distorts, by its vibration at (½, ½, ¼), which the real one doesn't."], "members": [{"member": "Ce", "note": "As the cell repeats, its added Ce atoms form endless rows of sites under 4.7 Å apart. By formal charges, its ions' shifts give a polarisation in µC/cm² of 16.3 in r²SCAN+rVV10, 20.9 in PBEsol and 11.8 in the LDA. Its own record lists a doubt.", "r²SCAN+rVV10": 22.0, "PBEsol": 20.4, "LDA": 23.0}, {"member": "Ge", "note": "As the cell repeats, its added Ge atoms form endless rows of sites under 4.7 Å apart.", "r²SCAN+rVV10": 19.2, "PBEsol": 18.1, "LDA": 19.9}, {"member": "Hf", "note": "As the cell repeats, its added Hf atoms form endless rows of sites under 4.7 Å apart. By formal charges, its ions' shifts give a polarisation in µC/cm² of 13.6 in r²SCAN+rVV10, 15.2 in PBEsol and 12.1 in the LDA. Its own record lists a doubt.", "r²SCAN+rVV10": 15.4, "PBEsol": 14.3, "LDA": 15.5}, {"member": "Si", "note": "As the cell repeats, its added Si atoms form endless rows of sites under 4.7 Å apart. Its own record lists a doubt.", "r²SCAN+rVV10": 22.3, "PBEsol": 23.4, "LDA": 22.4}, {"member": "Sn", "note": "As the cell repeats, its added Sn atoms form endless rows of sites under 4.7 Å apart. By formal charges, its ions' shifts give a polarisation in µC/cm² of 9.2 in r²SCAN+rVV10, 10.6 in PBEsol and 7.5 in the LDA. Its own record lists a doubt.", "r²SCAN+rVV10": 19.9, "PBEsol": 20.3, "LDA": 18.8}, {"member": "Te", "note": "As the cell repeats, its added Te atoms form endless rows of sites under 4.7 Å apart. By formal charges, its ions' shifts give a polarisation in µC/cm² of 27.7 in r²SCAN+rVV10, 26.9 in PBEsol and 20.8 in the LDA. Its own record lists a doubt.", "r²SCAN+rVV10": 15.8, "PBEsol": 16.4, "LDA": 15.7}, {"member": "Zr", "note": "As the cell repeats, its added Zr atoms form endless rows of sites under 4.7 Å apart. By formal charges, its ions' shifts give a polarisation in µC/cm² of 13.1 in r²SCAN+rVV10, 14.4 in PBEsol and 10.3 in the LDA. Its own record lists a doubt.", "r²SCAN+rVV10": 12.4, "PBEsol": 12.8, "LDA": 6.2}], "agreement": {"margin": 0.4, "all methods": {"on_each_member's_sign": {"agree": 7, "disagree": 0}, "on_each_pair's_order": {"agree": 17, "disagree": 2, "too_close_to_tell": 2}}, "PBEsol against r²SCAN+rVV10": {"on_each_member's_sign": {"agree": 7, "disagree": 0}, "on_each_pair's_order": {"agree": 18, "disagree": 0, "too_close_to_tell": 3}, "mean_difference": -0.186, "mean_absolute_difference_as_percent_of_the_mean_size": 5.0, "mean_absolute_difference_in_changes_between_members_as_percent_of_their_mean_size": 27.7}, "LDA against r²SCAN+rVV10": {"on_each_member's_sign": {"agree": 7, "disagree": 0}, "on_each_pair's_order": {"agree": 18, "disagree": 1, "too_close_to_tell": 2}, "mean_difference": -0.786, "mean_absolute_difference_as_percent_of_the_mean_size": 7.3, "mean_absolute_difference_in_changes_between_members_as_percent_of_their_mean_size": 54.0}}}, {"quantity": "the permittivity between fields of ±1 MV/cm along the most polarisable axis", "methods_and_checks": ["DFT in VASP at 0 K, in small ordered cells, from structures that the learned potential PET-MAD proposed. Each functional has its own relaxations. Of the checks against measurements that bear on such cells, r²SCAN+rVV10 passed none and missed 1, as the members' records say. A doped cell is one arrangement in one shape of cell, either of which can decide the sign of a change."], "members": [{"member": "Ce", "note": "As the cell repeats, its added Ce atoms form endless rows of sites under 4.7 Å apart. Its own record lists a doubt.", "r²SCAN+rVV10": 55.3, "PBEsol": 58.4, "LDA": 49.5}, {"member": "Ge", "note": "As the cell repeats, its added Ge atoms form endless rows of sites under 4.7 Å apart.", "r²SCAN+rVV10": 56.2, "PBEsol": 59.5, "LDA": 53.4}, {"member": "Hf", "note": "As the cell repeats, its added Hf atoms form endless rows of sites under 4.7 Å apart. Its own record lists a doubt.", "r²SCAN+rVV10": 77.5, "PBEsol": 85.3, "LDA": 77.1}, {"member": "Si", "note": "As the cell repeats, its added Si atoms form endless rows of sites under 4.7 Å apart. Its own record lists a doubt.", "r²SCAN+rVV10": 51.0, "PBEsol": 46.0, "LDA": 47.5}, {"member": "Sn", "note": "As the cell repeats, its added Sn atoms form endless rows of sites under 4.7 Å apart. The field switches it in the LDA. Its own record lists a doubt.", "r²SCAN+rVV10": 53.9, "PBEsol": 51.3, "LDA": 138.0}, {"member": "Te", "note": "As the cell repeats, its added Te atoms form endless rows of sites under 4.7 Å apart. Its own record lists a doubt.", "r²SCAN+rVV10": 83.2, "PBEsol": 91.3, "LDA": 106.0}, {"member": "Zr", "note": "As the cell repeats, its added Zr atoms form endless rows of sites under 4.7 Å apart. Its own record lists a doubt.", "r²SCAN+rVV10": 90.5, "PBEsol": 99.1, "LDA": 88.9}], "agreement": {"margin": 2.7, "all methods": {"on_each_member's_sign": {"agree": 7, "disagree": 0}, "on_each_pair's_order": {"agree": 13, "disagree": 6, "too_close_to_tell": 2}}, "PBEsol against r²SCAN+rVV10": {"on_each_member's_sign": {"agree": 7, "disagree": 0}, "on_each_pair's_order": {"agree": 18, "disagree": 0, "too_close_to_tell": 3}, "mean_difference": 3.33, "mean_absolute_difference_as_percent_of_the_mean_size": 8.2, "mean_absolute_difference_in_changes_between_members_as_percent_of_their_mean_size": 33.6}, "LDA against r²SCAN+rVV10": {"on_each_member's_sign": {"agree": 7, "disagree": 0}, "on_each_pair's_order": {"agree": 13, "disagree": 4, "too_close_to_tell": 4}, "mean_difference": 13.3, "mean_absolute_difference_as_percent_of_the_mean_size": 25.9, "mean_absolute_difference_in_changes_between_members_as_percent_of_their_mean_size": 162.9}}}, {"quantity": "the gap, in eV", "methods_and_checks": ["DFT in VASP at 0 K, in small ordered cells, from structures that the learned potential PET-MAD proposed. Each functional has its own relaxations, but for the hybrids and any G₀W₀, which are on the r²SCAN+rVV10 structures. Of the checks against measurements that bear on such cells, HSE06 passed 1 and missed none, as the members' records say. A doped cell is one arrangement in one shape of cell, either of which can decide the sign of a change."], "members": [{"member": "Ce", "note": "As the cell repeats, its added Ce atoms form endless rows of sites under 4.7 Å apart. Its own record lists a doubt.", "r²SCAN+rVV10": 2.0, "PBEsol": 1.83, "LDA": 1.8, "HSE06": 3.54, "dielectric-dependent hybrid": 3.24}, {"member": "Ge", "note": "As the cell repeats, its added Ge atoms form endless rows of sites under 4.7 Å apart.", "r²SCAN+rVV10": 2.08, "PBEsol": 1.67, "LDA": 1.62, "HSE06": 3.35, "dielectric-dependent hybrid": 3.17}, {"member": "Hf", "note": "As the cell repeats, its added Hf atoms form endless rows of sites under 4.7 Å apart. Its own record lists a doubt.", "r²SCAN+rVV10": 2.72, "PBEsol": 2.35, "LDA": 2.31, "HSE06": 3.92, "dielectric-dependent hybrid": 3.8}, {"member": "Si", "note": "As the cell repeats, its added Si atoms form endless rows of sites under 4.7 Å apart. Its own record lists a doubt.", "r²SCAN+rVV10": 2.21, "PBEsol": 1.85, "LDA": 1.74, "HSE06": 3.45, "dielectric-dependent hybrid": 3.4}, {"member": "Sn", "note": "As the cell repeats, its added Sn atoms form endless rows of sites under 4.7 Å apart. Its own record lists a doubt.", "r²SCAN+rVV10": 2.32, "PBEsol": 1.89, "LDA": 1.83, "HSE06": 3.57, "dielectric-dependent hybrid": 3.44}, {"member": "Te", "note": "As the cell repeats, its added Te atoms form endless rows of sites under 4.7 Å apart. Its own record lists a doubt.", "r²SCAN+rVV10": 2.04, "PBEsol": 1.81, "LDA": 1.72, "HSE06": 3.03, "dielectric-dependent hybrid": 2.92}, {"member": "Zr", "note": "As the cell repeats, its added Zr atoms form endless rows of sites under 4.7 Å apart. Its own record lists a doubt.", "r²SCAN+rVV10": 2.6, "PBEsol": 2.27, "LDA": 2.16, "HSE06": 3.79, "dielectric-dependent hybrid": 3.63}], "agreement": {"margin": 0.02, "all methods": {"on_each_member's_sign": {"agree": 7, "disagree": 0}, "on_each_pair's_order": {"agree": 16, "disagree": 4, "too_close_to_tell": 1}}, "PBEsol against r²SCAN+rVV10": {"on_each_member's_sign": {"agree": 7, "disagree": 0}, "on_each_pair's_order": {"agree": 17, "disagree": 2, "too_close_to_tell": 2}, "mean_difference": -0.329, "mean_absolute_difference_as_percent_of_the_mean_size": 14.4, "mean_absolute_difference_in_changes_between_members_as_percent_of_their_mean_size": 33.5}, "LDA against r²SCAN+rVV10": {"on_each_member's_sign": {"agree": 7, "disagree": 0}, "on_each_pair's_order": {"agree": 16, "disagree": 4, "too_close_to_tell": 1}, "mean_difference": -0.399, "mean_absolute_difference_as_percent_of_the_mean_size": 17.5, "mean_absolute_difference_in_changes_between_members_as_percent_of_their_mean_size": 34.7}, "HSE06 against r²SCAN+rVV10": {"on_each_member's_sign": {"agree": 7, "disagree": 0}, "on_each_pair's_order": {"agree": 18, "disagree": 3}, "mean_difference": 1.24, "mean_absolute_difference_as_percent_of_the_mean_size": 54.4, "mean_absolute_difference_in_changes_between_members_as_percent_of_their_mean_size": 52.8}, "dielectric-dependent hybrid against r²SCAN+rVV10": {"on_each_member's_sign": {"agree": 7, "disagree": 0}, "on_each_pair's_order": {"agree": 19, "disagree": 2}, "mean_difference": 1.09, "mean_absolute_difference_as_percent_of_the_mean_size": 47.8, "mean_absolute_difference_in_changes_between_members_as_percent_of_their_mean_size": 40.9}}}]}